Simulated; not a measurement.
{"formula": "SrCuScS3", "space_group": "Cmcm", "property": "point defect", "of": {"defect": "S vacancy", "site": ["S", "8f", 0, 0.3679, 0.5587]}, "method": {"name": "r²SCAN supercell at one k-point, searched from several starting structures in PBEsol, corrected for its size, and set against HSE06's band edges", "program": "VASP 6.6.1, with our DFT code for the band edges and the permittivity, and pydefect 0.10.1 for the correction", "known_error": "Seven anion vacancies' levels were 0.6 eV from measured ones on average; formation energies were 0.5 eV off for Schottky and Frenkel pairs, nearly all in halides, and a like calculation of neutral oxygen vacancies was 0.8 eV off."}, "notes": ["The remaining notes are on the crystal's structure and ground state.", "r²SCAN puts Cu's and Ag's filled d levels too high, so such a compound's gap is typically 0.6 to 1.1 eV too narrow, and can close."], "caution": "Some of these results are doubtful; see the notes after them.", "structure": {"cell": {"a": 3.827, "b": 12.906, "c": 9.744}, "sites": [["Sr", "4c", 0, 0.2522, 0.25], ["Cu", "4c", 0, 0.5292, 0.25], ["Sc", "4a", 0, 0, 0], ["S", "4c", 0, 0.9275, 0.25], ["S", "8f", 0, 0.3679, 0.5587]], "relaxed_in": "r²SCAN", "starting_structure": "a calculated one, made by putting other elements into a structure from the Materials Project or the Crystallography Open Database and relaxing it with the learned potential PET-OMat"}, "values": {"host_band_gap_eV": 1.89, "stable_charges": [2, 1, 0], "further_charges_may_be_stable": true, "transition_levels": [{"charges": "+2/+1", "above_valence_band_eV": 1.05, "below_conduction_band_eV": 0.83}, {"charges": "+1/0", "above_valence_band_eV": 1.24, "below_conduction_band_eV": 0.65}], "formation_energy_with_fermi_level_at_valence_band_top_eV": {"+2": 0.36, "+1": 1.41, "0": 2.65}, "formation_energy_with_fermi_level_in_mid_gap_eV": 2.25, "growth_for_these_energies": {"favours_the_defect": "most", "chemical_potentials_from_elements_at_0_K_eV": {"S": -1.24}, "in_equilibrium_with": ["elemental Cu", "solid SrS from the Materials Project", "solid SrSc₂S₄ from the Materials Project"]}, "opposite_growth": {"chemical_potentials_from_elements_at_0_K_eV": {"S": -0.01}, "in_equilibrium_with": ["solid SrS from the Materials Project", "solid SrSc₂S₄ from the Materials Project", "solid Cu₂ScS₄ from our own calculations"], "adds_to_formation_energy_eV": 1.24}, "unpaired_electrons": {"+2": 0, "+1": 1, "0": 0}, "capture_of_a_carrier": {"charge_before": 1, "captures": "hole", "zero_phonon_line_eV": 1.05, "relaxation_energy_eV": 0.64, "mean_phonon_energy_meV": 23, "huang_rhys_factor": 27.5, "classical_barrier_to_nonradiative_capture_eV": 0.07, "emission_peak_if_radiative_eV": null, "emission_width_at_300_K_eV": null}}, "ground_state": {"method": "r²SCAN", "program": "our DFT code", "energy_above_hull_meV_per_atom": 0, "magnetic_order": "none"}, "notes_on_the_results": {"notes": ["Charges from +2 to 0 were calculated, in a supercell of 60 atoms whose images lie 9.7 Å apart. There, at one mean-value k-point, away from Γ, VASP relaxed seven defect structures with PBEsol, and then, with r²SCAN, the best at each charge that the defect held. A relaxation stops, often at its first step in the second functional, once it is predicted to gain under 4 meV more in the first or 8 meV in the second, and that gain is counted. One that runs out of steps may have up to 50 meV left. The size correction (after Kumagai and Oba) uses a static permittivity of 13 to 21 by axis. Of two sites it is on the one that is lowest at a charge of +2, by 0.53 eV in PBEsol. Its other charges were started only there, and on another site its levels may differ.", "Aligned by the mean electrostatic potential, HSE06's valence-band top lies 0.56 eV below r²SCAN's, and its conduction-band bottom 0.16 eV above r²SCAN's, whose gap is 1.17 eV with the supercell's settings. Unless it is said below, a deep level stays put while those edges move, so its depth changes by that edge's shift.", "At a charge of +2, its nearest Cu (at first 2.29 Å away) moves about 0.45 Å outwards, and its 2 nearest Sc (at first 2.63 Å away) move about 0.3 Å outwards. At a charge of +1, with one unpaired electron and 58% of the atoms' spin on two Sc and one Cu, its nearest Cu (at first 2.29 Å away) moves about 0.05 Å inwards, and its 2 nearest Sc (at first 2.63 Å away) move about 0.15 Å outwards. At a charge of 0, its nearest Cu (at first 2.29 Å away) moves about 0.5 Å inwards, and its 2 nearest Sc (at first 2.63 Å away) move about 0.05 Å outwards.", "At a charge of +1 the defect can capture a hole from the valence-band top, which frees 1.05 eV. The atoms then move, by 4.8 amu^½ Å in mass-weighted distance, and give 0.64 eV to phonons, so the emission peaks at 0.41 eV. Of that relaxation, 0.15 eV is the correction for the cell's size, mostly for the ions' polarisation beyond it. The motion and its forces are only those within the cell. By the forces that set off that motion, the phonons' mean energy is 23 meV, and so the Huang–Rhys factor is 27. That makes the band 0.29 eV wide at half its height in the cold, and 0.44 eV at 300 K. The two states' parabolas cross 0.07 eV up, which is the classical barrier to capture without light. Any error in HSE06's gap passes into these energies. Stiff modes rule the phonons' mean energy, so the Huang–Rhys factor is a lower bound. By these energies so much of what the capture frees goes to phonons that it would hardly give light, so its peak and width are only for information. In our tests in GaN, this method's emission peaks were 0.15 to 0.9 eV too low.", "No run was made at a negative charge, since the search stops where PBEsol shows no level of the defect's own for more electrons, so such a state isn't ruled out.", "The charge +1 is stable by only 0.09 eV, which is within this method's error, so it may not be stable at all."]}, "run_times": {"this_property": ["Our DFT code, r²SCAN single point (12 atoms, 48 k-points): 9 s on 4 vCPUs (Intel Xeon).", "Our DFT code, HSE06 single point with band energies (12 atoms, 96 k-points, bands at 1 k-point): 73 s on 16 vCPUs (AMD EPYC).", "Our DFT code, r²SCAN single point with band energies (12 atoms, 96 k-points, bands at 4 k-points): 16 s on 4 vCPUs (Intel Xeon).", "Our DFT code, r²SCAN DFPT Γ-point phonons, permittivity and Born charges with their ground state (12 atoms, 96 k-points, further k-points of its own for the field's response): 53 s on 16 vCPUs (AMD EPYC).", "pydefect, finite-size charge corrections, 9 runs: 2 to 3 s each on 4 vCPUs, summing to 19 s.", "Its runs, timed or not, include those on the perfect crystal, and any on an element, but not those behind its hull of competing phases."]}}